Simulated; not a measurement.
{"formula": "RuP2", "space_group": "Pnnm", "property": "point defect", "of": {"defect": "Ru vacancy"}, "method": {"name": "HSE06 supercell at one k-point, with the atoms held where r²SCAN left them after a search in PBEsol, and corrected for its size", "program": "VASP 6.6.1, with our DFT code for the band gap and the permittivities, and pydefect 0.10.1 for the correction", "known_error": "This sort of defect wasn't checked systematically, but donors' levels deeper than 0.1 eV were 0.3 eV from measured ones on average, and anion vacancies' 0.5 eV."}, "notes": ["Charges from +4 to −2 were calculated, in a supercell of 48 atoms whose images lie 9.7 Å apart. There, at one mean-value k-point, away from Γ, VASP relaxed 24 defect structures with PBEsol, and then, with r²SCAN, the best at each charge that the defect held. A relaxation stops, often at its first step in the second functional, once it is predicted to gain under 4 meV more in the first or 8 meV in the second, and that gain is counted. One that runs out of steps may have up to 50 meV left. The size correction (after Kumagai and Oba) uses a static permittivity of 26 to 33 by axis.", "Only the nearest neighbours are listed, so longer bonds may be left out."], "caution": "Some of these results are doubtful; see the notes after them.", "structure": {"cell": {"a": 5.116, "b": 5.902, "c": 2.896}, "sites": [["Ru", "2a", 0, 0, 0], ["P", "4g", 0.1628, 0.3736, 0]], "relaxed_in": "r²SCAN", "starting_structure": "a measured one from the Crystallography Open Database"}, "values": {"host_band_gap_eV": 1.06}, "ground_state": {"method": "r²SCAN", "program": "our DFT code", "energy_above_hull_meV_per_atom": 0, "magnetic_order": "none"}, "notes_on_the_results": {"notes": ["VASP then ran HSE06 on five of the defect's structures and on the perfect cell, with the atoms held. Those are the states that were stable in r²SCAN or might become so, and the hybrid hasn't tested any other charge. The valence-band top is the perfect cell's highest level, moved by r²SCAN's step from its k-point to the true top, and the gap of 1.1 eV is HSE06's by our DFT code.", "A carrier is widely spread in the hybrid. In so small a cell its exchange with itself and the size correction then make its level too deep, so that isn't settled.", "A charge of +3 isn't counted, since its last carriers are probably the band's own, which only so small a cell holds near the defect.", "As the Fermi level rises through the gap, the defect's charge seems to go from +3 to +2, then 0, then −1, then −2. (+3/+2) isn't settled, and came out 0.13 eV above the valence-band top and 0.92 eV below the conduction-band bottom. (+2/0) isn't settled: at a charge of +1, its electron might trap itself in so polar a crystal, and no distortion that would trap it was calculated. Whatever that state's energy, the charges +2 and 0 cross 0.55 eV above the valence-band top and 0.51 eV below the conduction-band bottom. The charge of 0 may not be stable at all, since the state at a charge of +1 may lie lower. (0/−1) isn't settled, and came out 0.66 eV above the valence-band top and 0.40 eV below the conduction-band bottom. (−1/−2) isn't settled, and came out 0.99 eV above the valence-band top and 0.07 eV below the conduction-band bottom.", "Counting from the valence-band top, the study from r²SCAN's energies, in the same gap, has (+2/0) unsettled at 0.43 eV; (0/−1) at 0.69 eV; (−1/−2) at 1.01 eV. Not all of that study's levels are settled.", "At a charge of 0, its 6 nearest P (at first 2.37 Å away) move by up to 0.2 Å outwards and 0.2 Å inwards. At a charge of −1, with one unpaired electron and 58% of the atoms' spin on two P and one Ru, its 6 nearest P (at first 2.37 Å away) move by up to 0.1 Å outwards and 0.2 Å inwards. At a charge of −2, its 6 nearest P (at first 2.37 Å away) move by up to 0.1 Å outwards and 0.2 Å inwards. At a charge of +2, one P atom nearby moves 1.2 Å away from the site, and then has 1 P at 2.06 Å and 2 Ru at 2.25 Å. At a charge of +3, with one unpaired electron and 44% of the atoms' spin on two Ru, one P atom nearby moves 1.1 Å away from the site, and then has 1 P at 2.06 Å and 2 Ru at 2.24 Å, while one other P atom moves 0.7 Å away from the site.", "At a charge of +3 a carrier has a wide orbital, which in so small a cell gains up to 0.19 eV too much by exchange with itself, so it may be bound that much less.", "That near the valence-band top, and at so high a charge, (+3/+2) may not lie in the gap at all, given the error of the correction for the cell's size. That near the conduction-band bottom, and at so high a charge, (−1/−2) may not lie in the gap at all, given the error of the correction for the cell's size.", "The study in r²SCAN has these doubts, which the hybrid hasn't tested. Two or more of the vacancy's holes can bond the anions around it in many ways, and the search began from few of those. In our tests on cations' vacancies a wider one lowered some states by over 1 eV, and changed the stable charges of 25 of 38, mostly by adding a positive one low in the gap. So at the charges that hold that many holes the energy may be too high, and a stable charge or a level may be missing or wrong.", "The remaining notes are on the crystal's structure and ground state.", "At its size, the gap in r²SCAN is typically 20 to 40% too narrow, by our tests, and can be under half the real one."]}, "run_times": {"this_property": ["Our DFT code, r²SCAN single point (6 atoms, 108 k-points): 4 s on 4 vCPUs (AMD EPYC).", "Our DFT code, HSE06 single point with band energies (6 atoms, 250 k-points, bands at 5 k-points): 52 s on 16 vCPUs (AMD EPYC).", "Our DFT code, r²SCAN single point with band energies (6 atoms, 250 k-points, bands at 4 k-points): 5 s on 4 vCPUs (AMD EPYC).", "Our DFT code, r²SCAN DFPT Γ-point phonons, permittivity and Born charges with their ground state (6 atoms, 270 k-points, further k-points of its own for the field's response): 18 s on 16 vCPUs (AMD EPYC).", "pydefect, finite-size charge corrections, 29 runs: 2 to 6 s each on 4 vCPUs, summing to 81 s.", "Its runs, timed or not, include those on the perfect crystal, and the semilocal search for the defect's structures."]}}